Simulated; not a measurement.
{"formula": "Pd8Zn2In", "space_group": "C2/m", "property": "orbital make-up of the electronic states", "method": {"name": "r²SCAN, with Löwdin's projections of the states", "program": "our DFT code", "known_error": "In our tests on 61 crystals, our DFT code and VASP agreed within 0.05 eV on a centre and 1 point on a share nine times in ten, but another choice of orbitals often changes a share by 10 to 60% of itself, and typically moves a centre by 0.1 eV, or by 0.3 for an early metal's d and 0.7 for a metal's p."}, "notes": ["Our DFT code projects the states on free atoms' orbitals, made orthogonal by Löwdin's method, and our own script averages over energy, so counts and shares are approximate.", "A shell's centre is the mean energy of the middle 80% of its filled states, over all its element's atoms, and its marks are the means around their 10% and 90% points. Its count includes its share of the bonds, so a formally empty shell has one too.", "In our tests against measurement (in arXiv:1505.05245 and arXiv:2007.11150), r²SCAN put the d states of Zn and Cd 1.6 to 3.2 eV too high.", "Energies are from the Fermi level, and states are counted down to −12 eV, or −17 for Zn 3d, In 5s and In 5p. A shell may have gaps between its marks, so its centre is a mean and needn't be a level. Weight in a distant band can pull a mark far out, and the centre too.", "Densities of states are of both spins, and are converged to about 5%, except beside narrow peaks and in dips. Those at the Fermi level are averaged over about 0.1 eV, so beside a steep edge they take in its tail.", "The rest of the states lies in shells that aren't named, such as most elements' outer s, or in no orbital, as between the atoms. Most metals' empty p shells aren't projected on, so their neighbours' counts and shares take in part of that weight.", "These states are calculated without spin–orbit coupling, which would split In 5p."], "values": {"filled_shells": {"Pd 4d": {"electrons_per_atom": 9.4, "centre_eV": -2.59, "lower_mark_eV": -4.5, "upper_mark_eV": -0.8}, "Zn 3d": {"electrons_per_atom": 10.0, "centre_eV": -7.08, "lower_mark_eV": -7.3, "upper_mark_eV": -6.4}, "In 5s": {"electrons_per_atom": 1.1, "centre_eV": -6.3, "lower_mark_eV": -7.9, "upper_mark_eV": -1.6}, "In 5p": {"electrons_per_atom": 2.0, "centre_eV": -3.63, "lower_mark_eV": -5.6, "upper_mark_eV": -1.0}}, "states_at_the_fermi_level_per_eV_per_atom": 0.34, "mean_states_per_eV_per_atom_in_ranges_from_the_fermi_level": {"−1.5 to 0 eV": 1.26, "−0.3 to 0 eV": 0.53, "0 to 0.3 eV": 0.32, "0 to 1.5 eV": 0.31}, "shares_at_the_fermi_level_percent": {"Pd 4d": 67, "In 5p": 9, "In 5s": 2, "the rest": 23}, "states_at_the_fermi_level_per_eV_per_atom_of_its_element": {"Pd 4d": 0.31, "Zn 3d": 0.006, "In 5s": 0.075, "In 5p": 0.32}}, "structure": {"cell": {"a": 13.852, "b": 4.031, "c": 6.181, "beta": 106.83}, "sites": [["Pd", "4i", 0.1009, 0, 0.4673], ["Pd", "4i", 0.1814, 0, 0.9223], ["Pd", "4i", 0.3523, 0, 0.7932], ["Pd", "4i", 0.4559, 0, 0.273], ["Zn", "4i", 0.2772, 0, 0.3505], ["In", "2a", 0, 0, 0]], "relaxed_in": "r²SCAN", "starting_structure": "a calculated one from the Alexandria database"}, "ground_state": {"method": "r²SCAN", "program": "our DFT code", "energy_above_hull_meV_per_atom": 25, "magnetic_order": "none"}, "notes_on_the_results": {"notes": ["Within 1.5 eV of the Fermi level the density of states, per eV and atom and averaged over about 0.1 eV, is highest (2.00) at the lower end of that range. Within 1.5 eV of the Fermi level it is lowest (0.30) at +0.45 eV."]}, "run_times": {"this_property": ["Our DFT code, r²SCAN single point with density of states (11 atoms, 486 k-points, 3,179-point k-mesh for the density of states): 70 s on 16 vCPUs (AMD EPYC)."]}}